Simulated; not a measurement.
{"formula": "Sc4SbTe2Se", "space_group": "P2/m", "property": "Mössbauer parameters", "of": {"nucleus": "121Sb"}, "method": {"name": "r²SCAN", "program": "dft", "known_error": "In our tests its isomer shifts missed 16 measured ones by 0.5 mm/s on average, and its quadrupole couplings missed 83 measured ones of various elements, three of them Sb's, by 10% in the median."}, "notes": ["The parameters are for atoms at rest. Velocities are for the γ ray of 37.13 keV. The coupling is eQVzz, for the ground level's tabulated quadrupole moment Q of −543 mb (Stone, IAEA, INDC(NDS)-0833, 2021).", "The isomer shift is against InSb, from the density at the nucleus by a straight line that is fitted to the measured shifts of 16 sites. In our tests that line put InSb itself at +0.47 mm/s, and not at zero. How well it ranks similar crystals hasn't been tested.", "Spin–orbit coupling is left out, which can move the gradients at and beside Sb and Te. In our tests it moved some heavy elements' by next to nothing, and Bi's in Bi₂Se₃ by over half."], "values": {"sites": {"Sb": {"isomer_shift_mm_per_s": 1.63, "quadrupole_coupling_mm_per_s": -0.13, "Vzz_1e21_V_per_m2": 0.3, "asymmetry": 0.29, "Vzz_axis": "at 52° to its shortest bond (to Sc)"}}}, "structure": {"cell": {"a": 7.073, "b": 4.074, "c": 7.126, "beta": 109.24}, "sites": [["Sc", "2m", 0.2727, 0, 0.7804], ["Sc", "2n", 0.2561, 0.5, 0.2281], ["Sb", "1a", 0, 0, 0], ["Te", "1f", 0, 0.5, 0.5], ["Te", "1g", 0.5, 0, 0.5], ["Se", "1e", 0.5, 0.5, 0]], "relaxed_in": "r²SCAN", "starting_structure": "a calculated one from the Alexandria database"}, "ground_state": {"method": "r²SCAN", "program": "dft", "energy_above_hull_meV_per_atom": 60, "magnetic_order": "none"}, "notes_on_the_results": {"notes": ["By Löwdin's projections, Sb's valence shell holds 1.57 s and 4.12 p electrons, of which the p orbital along the axis of Vzz holds 1.38 electrons, and the two across it 1.37 each on average. These counts move charge from anions to cations, so they compare only between sites with like neighbours, and to about 0.03 electron. In our tests an imbalance of under 0.2 electron followed the gradient poorly. In a few test crystals an s electron was worth about −19 mm/s of shift, and a p electron +1."]}, "run_times": {"this_property": ["r²SCAN single point with electric field gradients, 2 runs (8 atoms): 21 s (960 k-points) and 35 s (1,920 k-points) on 16 vCPUs (AMD EPYC).", "r²SCAN single point (8 atoms, 432 k-points): 15 s on 16 vCPUs (AMD EPYC).", "Together these used 19 vCPU-minutes."]}}